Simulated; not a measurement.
{"formula": "Pt2CuAl", "space_group": "P4/mmm", "property": "Seebeck coefficient against doping and temperature", "of": {"carriers": "electrons"}, "method": {"name": "Boltzmann equation at a constant relaxation time, on HSE06's bands with spin–orbit coupling, as our own script fitted them to its levels and r²SCAN's", "program": "The DFT code and BoltzTraP2 26.3.1", "known_error": "In our tests on five undoped semimetals at 300 K, it had the wrong sign in two, and missed the measured coefficients by 8 to 79 μV/K, while it gave another, Fe₂VAl, a false gap of about 1 eV. In later tests with the DFT code on ScAs and WSi₂, whose bands overlap by over 1 eV, it had the right signs, and missed their small coefficients by up to 7 μV/K. Our only test on a doped crystal whose bands overlap by over 0.1 eV in r²SCAN was Cu₃SbSe₄, which is really a semiconductor, and there it missed measured coefficients by up to 370 μV/K."}, "notes": ["Each mass is that of one parabolic band with as many electrons and the same conductivity or Seebeck coefficient. Those are of the electrons alone, and count the undoped crystal's own among them.", "The values without an axis are for grains of all orientations side by side.", "While one sign of carrier conducts, the coefficient depends on how the relaxation time changes with energy, and not on its length. The second set of values has scattering in proportion to the density of states, which in doped crystals missed measurements by more, nearly always falling short, and sometimes had the wrong sign. Among undoped semimetals it had the measured sign in CoSi, NbP, NbAs, TaAs and ScAs, but on r²SCAN's bands not in Fe₂VAl.", "Doping only moves the Fermi level in the static crystal's bands, which is crude at 10²¹ per cm³. Phonon drag and polarons are left out, and whether the crystal can be so doped or so heated isn't calculated.", "The remaining notes are on the crystal's structure and ground state.", "A real form can lie above another if it is made at high pressure or temperature. DFT can also misrank two forms, as r²SCAN puts rutile above anatase, and hcp Co above bcc."], "caution": "Some of these results are doubtful; see the notes after them.", "values": {"seebeck_coefficient_microvolt_per_K": null}, "structure": {"cell": {"a": 3.966, "c": 3.497}, "sites": [["Pt", "2e", 0, 0.5, 0.5], ["Cu", "1a", 0, 0, 0], ["Al", "1c", 0.5, 0.5, 0]], "relaxed_in": "r²SCAN", "starting_structure": "a calculated one from the Materials Project"}, "ground_state": {"method": "r²SCAN", "program": "dft", "energy_above_hull_meV_per_atom": 12, "magnetic_order": "none"}, "notes_on_the_results": {"notes": ["The fit to HSE06's levels misses by more than our check allows. The interpolation misses further points by about 12 meV, which is more than our check allows. So the figures are only a guide, and aren't counted as this crystal's values.", "The bands are r²SCAN's, corrected by a fit to HSE06's own levels at 108 k-points. Near the edges the fit misses a point that is left out of it by about 142 meV, on average.", "The bands have an overlap of 1.49 eV, against an overlap of 1.04 eV in r²SCAN with spin–orbit coupling. A narrow gap or an overlap can change much with the method, and these results with it.", "Within 0.3 eV of their bottom, the conduction bands have minima at A (one valley). Near the valence band's top the fit misses one of HSE06's own levels by 63 meV. Valleys with a barrier of under 15 meV between them count as one.", "BoltzTraP2 interpolated the bands from 863 k-points that symmetry leaves distinct, and misses further points in and around the overlap by about 12 meV.", "If the real crystal has a gap, even HSE06 may leave it too narrow or closed, since the structure was relaxed without one, which can move the bonds that set it.", "The undoped crystal's own electrons and holes change the coefficient by 10 μV/K or more up to 10²¹ per cm³ at 300 K, up to 10²¹ at 600 K and up to 10²¹ at 900 K, and the second set's often at heavier doping and lower temperature too. Those values, of which some even have their sign reversed, hang on the overlap, and on giving electrons and holes the same relaxation time.", "The undoped values hang on the overlap, and the coefficient above all on the assumption that electrons and holes have the same relaxation time.", "No doping that was calculated gives the coefficient the carriers' own sign, so they have no power factor.", "The remaining notes are on the crystal's structure and ground state.", "The crystal lies 12 meV per atom above another structure of this formula, one from Alexandria in space group I4/mmm."]}, "run_times": {"this_property": ["r²SCAN+SOC single point with band energies, 8 runs (4 atoms, 896 k-points): from 9 s (bands at 80 k-points) to 13 s (bands at 131 k-points) on 16 vCPUs (AMD EPYC), summing to 86 s.", "r²SCAN+SOC single point with band energies, 3 runs (4 atoms, 896 k-points): from 17 s (bands at 11 k-points) to 19 s (bands at 20 k-points) on 4 vCPUs (AMD EPYC), summing to 54 s.", "Gaussian-process model of a hybrid's correction to the bands, 5 runs: 1 to 2 s each on 4 vCPUs (AMD EPYC), summing to 9 s.", "HSE06+SOC single point with band energies, 4 runs (4 atoms, 108 k-points, light settings): from 3.2 min to 5.8 min (both of those: bands at 20 k-points) on 16 vCPUs, summing to 16 min.", "BoltzTraP2, band interpolation and Boltzmann transport (4 atoms, 9 bands, 863 irreducible k-points): 64 s on 4 vCPUs (AMD EPYC).", "BoltzTraP2, band interpolation and search for valleys (4 atoms, 9 bands, 863 irreducible k-points): 56 s on 4 vCPUs (AMD EPYC).", "Together these used 5.0 vCPU-hours."]}}